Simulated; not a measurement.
{"formula": "Zn2Mn(PO4)2", "space_group": "P-1", "property": "magnetic ground state among collinear orders", "method": {"name": "r²SCAN+U (U = 1.7 eV on Mn)", "program": "dft", "known_error": "On oxides and halides with a U in our tests, it told rightly whether a magnet has a net moment or is an antiferromagnet in 158 of 184, missed measured ordered moments by 0.3 μB on average, and gave an order to 10 of 11 that really have none. Its competing phases and elements may have used any of our builds. Put on one zero, their energies agreed within 0.13 meV per atom in nine of ten, but about one magnetic run in fifty ended in another state."}, "notes": ["The moments are spins alone, and a site's is that within a sphere whose radius is about 0.4 of its atom's shortest bond.", "In our tests on oxides of divalent Mn or Ni, the gap in r²SCAN with a U was mostly too narrow, by up to 1.8 eV."], "caution": "Some of these results are doubtful; see the notes after them.", "values": {"magnetic_order": "ferromagnetic", "kind_of_order_is_decided_in_this_method": false, "net_moment_μB_per_formula_unit": 5.0, "magnetisation_T": 0.39, "site_moments_μB": {"Mn": 4.16}}, "structure": {"cell": {"a": 5.065, "b": 5.165, "c": 6.468, "alpha": 74.22, "beta": 86.49, "gamma": 65.99}, "sites": [["Zn", "2i", 0.2901, 0.2442, 0.3104], ["Mn", "1a", 0, 0, 0], ["P", "2i", 0.349, 0.3757, 0.7754], ["O", "2i", 0.1257, 0.6888, 0.6789], ["O", "2i", 0.2474, 0.2355, 0.9898], ["O", "2i", 0.3541, 0.6176, 0.1879], ["O", "2i", 0.3884, 0.1721, 0.6278]], "relaxed_in": "r²SCAN+U (U = 1.7 eV on Mn)", "starting_structure": "a calculated one from the Open Quantum Materials Database"}, "ground_state": {"method": "r²SCAN+U", "program": "dft", "energy_above_hull_meV_per_atom": 20}, "notes_on_the_results": {"notes": ["The lowest orders that were compared lie within 1 meV per magnetic atom of each other, so in this method the crystal would order only below about 10 K, if at all, unless other pairs of spins couple more strongly.", "The crystal lies 20 meV per atom above another structure of this formula, one built by analogy with a form of Mg₂MnP₂O₈, in space group P2_1/c.", "The magnetic order is undecided, since the lowest states are too close to rank with confidence. One of them has opposed spins and no net moment, and the values are for another.", "This is the lowest state found from eight collinear starts. With the full k-points, and relaxed only where that promised a gain, the best other state, in which the share of Mn–Mn pairs that are opposed is none at 5.06 Å, none at 5.17 Å and all at 6.47 Å, lies within 0.1 meV per Mn of it. The gap depends on the order: in r²SCAN+U and on the same k-points, another state, with opposed spins and no net moment, has a gap that is 0.08 eV wider."]}}